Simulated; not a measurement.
{"formula": "Mg30ZnVO32", "space_group": "P4/mmm", "property": "refractive index and optical absorption", "method": {"name": "r²SCAN+U by independent particles, moved to HSE06's gap, without excitons, local fields, phonons or spin–orbit coupling", "program": "dft", "known_error": "We have no test on magnets, and in our tests on 54 other crystals with direct gaps over 1.2 eV, it missed the refractive index measured below the gap by 3% on average."}, "notes": ["In a magnet one shift for all transitions is crude, and those within an ion's own shell, which colour many such crystals, are missing.", "The onsets share the error of HSE06's gap. In our tests on seven magnetic oxides of Ti or V, HSE06's gap was 0.9 to 2.2 eV wider than the measured one.", "The remaining notes are on the crystal's structure and ground state.", "In our tests on oxides, the gap in r²SCAN with a U missed measured ones by 0.5 eV on average, and was about as often too wide as too narrow.", "r²SCAN+U can choose the wrong magnetic order, or give one to a crystal that really has none."], "caution": "The crystal's structure or ground state is in some doubt; see the notes after the results.", "values": {"refractive_index_at_long_wavelengths": 1.72, "electronic_permittivity": 2.95, "refractive_index_at_589_nm": 1.74, "birefringence_at_long_wavelengths": 0.0, "birefringence_at_589_nm": 0.0, "abbe_number": 61, "onset_of_direct_absorption_at_1_per_μm_eV": 6.21, "onset_above_band_gap_eV": 3.05, "onset_of_direct_absorption_at_10_per_μm_eV": 6.69, "direct_absorption_at_589_nm_per_μm": 0, "efficiency_of_an_ideal_solar_cell_0.5_μm_thick_by_direct_absorption_percent": 0.0}, "structure": {"cell": {"a": 8.423, "c": 8.423}, "sites": [["Mg", "1a", 0, 0, 0], ["Mg", "1c", 0.5, 0.5, 0], ["Mg", "2e", 0, 0.5, 0.5], ["Mg", "2f", 0, 0.5, 0], ["Mg", "4j", 0.2499, 0.2499, 0], ["Mg", "4k", 0.2495, 0.2495, 0.5], ["Mg", "8s", 0.2499, 0, 0.25], ["Mg", "8t", 0.2495, 0.5, 0.2496], ["Zn", "1b", 0, 0, 0.5], ["V", "1d", 0.5, 0.5, 0.5], ["O", "2g", 0, 0, 0.247], ["O", "2h", 0.5, 0.5, 0.2455], ["O", "4i", 0, 0.5, 0.2494], ["O", "4l", 0.25, 0, 0], ["O", "4m", 0.2523, 0, 0.5], ["O", "4n", 0.2496, 0.5, 0], ["O", "4o", 0.2456, 0.5, 0.5], ["O", "8r", 0.25, 0.25, 0.2504]], "relaxed_in": "r²SCAN+U (U = 1 eV on V)", "starting_structure": "a calculated one from the Materials Project"}, "ground_state": {"method": "r²SCAN+U", "program": "dft", "energy_above_hull_meV_per_atom": 13, "magnetic_order": "ferromagnetic", "kind_of_order_is_decided_in_this_method": false}, "notes_on_the_results": {"notes": ["Every transition is moved up by 0.71 eV, which makes the least direct gap 3.17 eV, as in HSE06. That is also its band gap, to within 0.02 eV. The calculated cell is nearly 32 copies of a smaller one, whose bands it folds together, so the least direct gap here may be an indirect gap of that smaller cell.", "The transition across r²SCAN+U's least direct gap, at Γ in this cell's folded zone, is forbidden or nearly so: its Kane energy 2|p|²/m is under 0.01 eV. The first transition at that point whose mean Kane energy is 1 eV or more lies 3.04 eV higher.", "Direct absorption that is under 1 per μm, but can still matter in a thick piece, begins at the least direct gap of 3.17 eV.", "Sunlight (AM1.5G) offers 1.2 mA/cm² above the band gap of 3.16 eV, of which a film 500 nm thick on a mirror, with no reflection at its front, absorbs 0.0. With only the radiative loss of a perfect absorber with that gap, a film's efficiency would be 0.0%.", "The remaining notes are on the crystal's structure and ground state.", "The magnetic order is undecided, since the lowest states are too close to rank with confidence. The spins lie 8.4 Å or more apart and hardly couple, so they would be paramagnetic at all but the lowest temperatures."]}, "run_times": {"this_property": ["HSE06 single point with band energies (64 atoms, 8 k-points, bands at 4 k-points, spin-polarised): 91 s on 32 vCPUs (Intel Xeon).", "r²SCAN+U single point with independent-particle optics (64 atoms, 150 k-points, 414 bands, k·p interpolation between the k-points, spin-polarised): 7.5 min on 16 vCPUs (Intel Xeon).", "r²SCAN+U single point with independent-particle optics (64 atoms, 150 k-points, 1 k-point for the optics, 87 empty bands, spin-polarised): 4.4 min on 16 vCPUs (Intel Xeon).", "Together these used 4.0 vCPU-hours."]}}